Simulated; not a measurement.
{"material": "amorphous Si₇₈H₂₂ at 2.140 g/cm³", "nominal_atomic_percent": {"H": 22.0, "Si": 78.0}, "how_its_cells_were_made": "Learned potentials (NEPs) cooled 6 melts of about 118 atoms (starting temperature 2000 to 2300 K) at 4.6 to 290 K/ps, at the stated density. Of several coolings of each, the amorphous one of lowest energy was annealed by the learned potential PET-MAD. The amorphous ones were 6 from NEP89. VASP, in r²SCAN+rVV10 without spin, then relaxed each glass's atoms at 0 K. Springs hindered gas molecules from forming while it was hot. The density is an input. So fast a quench leaves far more dangling bonds than a real film has, and the composition may really crystallise or unmix.", "cell": "Number 3 of 6. One cell's values scatter about the glass's.", "atoms_in_the_cell": {"H": 26, "Si": 92}, "structure": {"method": "A learned potential's quench, last relaxed in r²SCAN+rVV10 by our DFT code.", "cubic_cell_side_angstrom": 12.652, "positions_angstrom": {"H": [[0.64, 9.92, 4.18], [10.34, 3.7, 12.26], [0.33, 3.23, 11.35], [10.02, 5.37, 10.44], [10.96, 11.14, 4.83], [11.01, 7.97, 6.66], [11.34, 5.45, 7.45], [1.61, 4.42, 4.21], [1.39, 4.1, 0.71], [11.47, 10.25, 9.48], [0.24, 8.33, 9.47], [11.47, 3.38, 9.45], [11.25, 7.65, 11.65], [12.18, 9.9, 11.99], [4.2, 8.75, 5.52], [1.92, 6.74, 12.27], [4.14, 4.38, 0.04], [6.71, 3.91, 6.38], [0.84, 6.8, 3.12], [6.44, 4.13, 0.24], [4.1, 6.54, 0.54], [0.44, 6.78, 6.89], [5.24, 5.83, 11.32], [2.31, 5.53, 1.77], [0.31, 5.18, 9.86], [10.05, 9.52, 5.47]], "Si": [[10.73, 1.45, 1.73], [5.94, 0.43, 3.71], [6.39, 10.0, 6.15], [1.29, 9.92, 1.81], [7.99, 1.55, 11.69], [7.4, 7.92, 5.45], [6.34, 3.75, 1.68], [3.45, 12.31, 5.94], [11.35, 4.79, 4.37], [2.63, 7.78, 11.47], [9.29, 0.75, 3.37], [6.18, 11.24, 9.62], [6.93, 1.16, 6.88], [0.27, 1.69, 4.74], [9.93, 8.31, 11.91], [2.78, 0.37, 10.12], [8.28, 10.1, 2.64], [4.12, 3.49, 11.51], [4.58, 9.89, 2.78], [1.74, 11.11, 6.9], [5.01, 0.58, 9.6], [9.97, 12.18, 5.2], [9.8, 2.85, 6.46], [4.99, 11.17, 4.66], [2.14, 12.05, 2.32], [11.37, 0.54, 10.78], [3.5, 6.38, 1.89], [7.19, 12.31, 0.09], [2.98, 7.98, 5.11], [5.24, 5.31, 2.99], [8.25, 6.8, 12.52], [10.03, 9.44, 1.26], [3.08, 1.47, 12.03], [0.16, 12.61, 7.72], [1.51, 5.57, 9.08], [2.31, 0.73, 4.22], [7.61, 12.26, 2.37], [2.83, 8.39, 2.82], [11.94, 0.09, 0.33], [9.22, 0.68, 9.9], [10.36, 7.73, 2.81], [1.9, 10.95, 10.43], [1.11, 9.41, 5.51], [8.85, 9.43, 10.16], [8.06, 11.67, 6.59], [8.37, 6.49, 7.0], [4.91, 7.29, 11.2], [10.27, 5.11, 6.46], [4.65, 1.09, 7.38], [6.06, 2.47, 10.67], [6.43, 8.32, 12.59], [0.65, 3.92, 5.25], [3.52, 4.47, 9.49], [8.71, 6.22, 2.13], [6.86, 6.86, 3.45], [8.52, 2.2, 8.28], [4.74, 5.89, 7.99], [4.5, 3.95, 4.69], [9.19, 8.92, 4.44], [1.43, 1.62, 8.74], [6.42, 2.35, 4.97], [7.09, 10.28, 11.53], [7.41, 3.88, 9.42], [3.13, 2.87, 7.82], [9.44, 2.82, 0.42], [1.66, 7.88, 9.34], [12.19, 6.83, 3.85], [1.32, 3.12, 1.84], [5.03, 1.78, 2.05], [11.98, 10.45, 0.72], [12.45, 2.51, 10.15], [8.06, 7.44, 9.13], [2.77, 9.8, 8.55], [6.44, 8.73, 2.21], [8.58, 3.94, 2.29], [5.72, 7.7, 9.06], [4.97, 0.39, 0.22], [11.33, 1.05, 6.26], [5.12, 9.75, 8.18], [1.83, 4.62, 7.01], [6.74, 4.92, 7.49], [8.61, 2.78, 4.34], [8.54, 5.61, 10.54], [1.35, 1.02, 0.85], [12.37, 11.43, 9.67], [11.97, 2.93, 2.98], [3.51, 5.79, 6.0], [3.19, 2.64, 3.2], [2.51, 9.92, 12.43], [3.94, 11.24, 1.07], [12.33, 7.71, 6.03], [8.43, 11.38, 8.9]]}}, "density": {"method": "It's an input.", "g_per_cm3": 2.14}, "pressure": {"method": "The static pressure at that density, in r²SCAN+rVV10 by our DFT code.", "known_error": "It was within 1.5 GPa of VASP's in 19 films. It depends on the quench, and isn't a prediction of a deposited film's stress.", "gpa": 3.8}, "thermal_conductivity": {"method": "Calculated by the harmonic theory of Allen and Feldman, in r²SCAN+rVV10 without spin, by our plane-wave PAW DFT code. That relaxed the cell's atoms again at its volume, to 0.003 eV/Å, and found its force constants by perturbation theory, at 500 eV and the k-point (¼, ¼, ¼). They were interpolated to 4×4×4 wavevectors, with the long-ranged forces of the Born charges. A mode's diffusivity sums its couplings to the others by the heat flux, and we gave that sum's delta function a Gaussian's standard deviation of 1.2 meV, which is four spacings of the lower half of the modes. The modes have Bose–Einstein statistics, and the structure is frozen at every temperature. Anharmonicity, the long free paths of sound waves, any electrons' heat and a film's interfaces are left out.", "known_error": "It failed its check, and can read far too low. For 17 films of silicon nitride, silicon and carbon at room temperature, it gave a median 0.7 of the measured value, and 0.4 to 1.0 for eight in ten. It told them apart no better than one constant does. Hydrogenated silicon came out at a third of the measured value, and a bulk diamond-like carbon at under a tenth. Three carbon films read 0.8 to 1.5 at room temperature, and 0.4 to 0.9 at 100 K.", "at_300_k_w_per_m_k": 0.565, "along_x_y_and_z_at_300_k_w_per_m_k": [0.484, 0.652, 0.558], "by_temperature_w_per_m_k": {"100 K": 0.347, "150 K": 0.446, "200 K": 0.505, "250 K": 0.541, "300 K": 0.565, "400 K": 0.591, "500 K": 0.605, "600 K": 0.613}}, "dielectric_response": {"method": "Perturbation theory in r²SCAN+rVV10 by our DFT code, on a shifted 2×2×2 mesh, with the ions' part from the harmonic modes at Γ. One soft mode can dominate that part in a cell.", "known_error": "These weren't checked against measurements, and defect levels in a quenched cell's gap can inflate them. In 16 cells the electronic constant was a median 7% above that of a method in VASP, and the static one 11%.", "electronic_dielectric_constant": 11.7, "static_dielectric_constant": 12.6, "mean_born_charges_e": {"H": -0.61, "Si": 0.17}}, "run_times": ["r²SCAN+rVV10 relaxation, perturbation theory with a field and Allen–Feldman sums in our DFT code (118 atoms): 1,788 s on 16 vCPUs (AMD EPYC)."]}